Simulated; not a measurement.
{"formula": "MgNiCo5O12", "space_group": "P1", "property": "band gap and magnetic moments under pressure", "method": {"name": "r²SCAN+U+rVV10 (U = 2.4 eV on Ni and 2.3 eV on Co), from cells of slightly less and more volume with the shape and atoms relaxed, at 0 K", "program": "dft", "known_error": "In our tests of r²SCAN on nine mostly stiff crystals without moments, the gap's dE/d ln V was on average 1.0 eV from the measured one and its dE/dP 7 meV per GPa, though a soft crystal's error per GPa can be many times that, and those tests say nothing of a magnet's slopes."}, "notes": ["Its molecules, chains or layers are only weakly bound to one another, so the modulus, and any slope per GPa, is rough.", "The remaining notes are on the crystal's structure and ground state.", "In our tests on oxides, the gap in r²SCAN with a U missed measured ones by 0.5 eV on average, and was about as often too wide as too narrow.", "r²SCAN+U+rVV10 can choose the wrong magnetic order, or give one to a crystal that really has none.", "With a U, an order of the d orbitals can distort a crystal far more than it really does."], "caution": "The crystal's structure or ground state is in some doubt; see the notes after the results.", "values": {"gap_slope_with_pressure_meV_per_GPa": null, "gap_slope_with_log_volume_eV": null, "least_direct_gap_slope_with_log_volume_eV": null, "log_moment_slope_with_log_volume": 0.75, "hydrostatic_bulk_modulus_GPa": 73.1}, "structure": {"cell": {"a": 4.819, "b": 4.824, "c": 9.338, "alpha": 85.04, "beta": 80.08, "gamma": 60.05}, "sites": [["Mg", "1a", 0, 0, 0], ["Ni", "1a", 0.5764, 0.003, 0.2605], ["Co", "1a", 0.0924, 0.001, 0.7185], ["Co", "1a", 0.2452, 0.6684, 0.2618], ["Co", "1a", 0.4188, 0.3349, 0.7382], ["Co", "1a", 0.7535, 0.6678, 0.7365], ["Co", "1a", 0.9096, 0.3388, 0.2649], ["O", "1a", 0.0484, 0.3198, 0.8419], ["O", "1a", 0.119, 0.6593, 0.6313], ["O", "1a", 0.2117, 0.3322, 0.3627], ["O", "1a", 0.2709, 0.0078, 0.1528], ["O", "1a", 0.3699, 0.6847, 0.842], ["O", "1a", 0.4642, 0.9987, 0.6328], ["O", "1a", 0.547, 0.6714, 0.3627], ["O", "1a", 0.6261, 0.3247, 0.152], ["O", "1a", 0.7356, 0.9981, 0.8423], ["O", "1a", 0.7798, 0.3465, 0.6322], ["O", "1a", 0.8717, 0.006, 0.3628], ["O", "1a", 0.9435, 0.6799, 0.1522]], "relaxed_in": "r²SCAN+U+rVV10 (U = 2.4 eV on Ni and 2.3 eV on Co)", "starting_structure": "a calculated one from the Materials Project"}, "ground_state": {"method": "r²SCAN+U+rVV10", "program": "dft", "energy_above_hull_meV_per_atom": 139, "band_gap_eV": 1.44, "magnetic_order": "antiferromagnetic"}, "notes_on_the_results": {"notes": ["With 2% less and more volume (steps of 0.02 in ln V), and the shape and atoms relaxed, in the same magnetic order, the pressure changes by +1.69 and −1.23 GPa, which is a bulk modulus of 73.1 GPa. Each 1% of volume changes a by 0.10%, b by 0.10% and c by 0.78%, and the angles too.", "The r²SCAN+U+rVV10 gap changes by −47 meV when squeezed and by +28 meV when stretched. Those make no single slope, as the top of the valence bands moves to another k-point when stretched. The squeezed side alone gives a dE/d ln V of 2.33 eV and the stretched side 1.38, and neither counts as a result.", "The least direct gap is given no slope, since the cell folds the bands of a smaller one.", "The integral of the spin density's size, which is 0.24 μB per atom, changes by −1.56% when squeezed and by +1.45% when stretched, so d ln m/d ln V is 0.75.", "The remaining notes are on the crystal's structure and ground state.", "The crystal's structure is within 0.1 Å of space group Cm.", "The crystal's relaxation began in space group Cm with 19 atoms in the primitive cell, and didn't keep that symmetry."]}, "run_times": {"this_property": ["r²SCAN+U+rVV10 relaxation in a fixed cell, 9 runs (38 atoms, 112 k-points, spin-polarised): from 78 s (1 step) to 12 min (7 steps) on 16 vCPUs, summing to 49 min.", "r²SCAN+U+rVV10 single point with band energies, 3 runs (38 atoms, 112 k-points, spin-polarised): from 2.4 min (bands at 77 k-points) to 4.9 min (bands at 84 k-points) on 16 vCPUs, summing to 9.8 min.", "Together these used 16 vCPU-hours."]}}